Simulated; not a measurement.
{"formula": "BaS2F10", "space_group": "C2/c", "property": "refractive index and optical absorption", "method": {"name": "r²SCAN+rVV10 by independent particles, moved to HSE06's gap, without excitons, local fields, phonons or spin–orbit coupling", "program": "dft", "known_error": "In our tests on 54 crystals with direct gaps over 1.2 eV, it missed the refractive index measured below the gap by 3% on average, while Abbe numbers were about a quarter too high, and absorption near the edge was often only half the measured."}, "notes": ["Local fields would lower the index and the absorption most for light polarised perpendicular to its layers. In our tests on four layered semiconductors, that index less the one within the layers was 0.2 to 0.6 too high, so a large birefringence may be half the real one, and a small one many times too small or of the wrong sign.", "The onsets rest on HSE06's gap, which is too narrow in such halides, and leave out excitons, which lower a real edge and so take back part of that error. In our tests on five, that gap lay from 1.5 eV under the measured edge of absorption to 0.3 above it.", "Coordinates of k are in the reciprocal axes of the conventional cell.", "The remaining notes are on the crystal's structure and ground state.", "The gap of a halide in r²SCAN+rVV10 is typically 25 to 35% too narrow, by our tests."], "caution": "The crystal's structure or ground state is in some doubt; see the notes after the results.", "structure": {"cell": {"a": 16.582, "b": 4.503, "c": 10.429, "beta": 108.05}, "sites": [["Ba", "4e", 0, 0.0813, 0.25], ["S", "8f", 0.1506, 0.4371, 0.5455], ["F", "8f", 0.064, 0.2698, 0.5421], ["F", "8f", 0.0707, 0.4088, 0.8663], ["F", "8f", 0.1154, 0.2915, 0.137], ["F", "8f", 0.1665, 0.1372, 0.4548], ["F", "8f", 0.1998, 0.2743, 0.6832]], "relaxed_in": "r²SCAN+rVV10", "starting_structure": "a guess, made by putting other elements into another crystal's structure, and relaxing or resizing it with learned potentials"}, "values": {"refractive_index_at_long_wavelengths": 1.56, "electronic_permittivity": 2.45, "refractive_index_at_589_nm": 1.58, "refractive_index_at_589_nm_by_polarisation": {"at 17° from a": 1.53, "along b": 1.57, "at 35° from c": 1.63}, "birefringence_at_long_wavelengths": 0.096, "birefringence_at_589_nm": 0.104, "abbe_number": 54, "onset_of_direct_absorption_at_1_per_μm_eV": 6.41, "onset_above_band_gap_eV": 0.01, "onset_of_direct_absorption_at_10_per_μm_eV": 6.46, "direct_absorption_at_589_nm_per_μm": 0, "efficiency_of_an_ideal_solar_cell_0.5_μm_thick_by_direct_absorption_percent": 0.0}, "ground_state": {"method": "r²SCAN+rVV10", "program": "dft", "energy_above_hull_meV_per_atom": 84, "magnetic_order": "none"}, "notes_on_the_results": {"notes": ["Every transition is moved up by 1.26 eV, which makes the least direct gap 6.40 eV, as in HSE06. That is also its band gap, to within 0.02 eV.", "The transition across r²SCAN+rVV10's least direct gap, at a point near k = (1, 0.44, 0), is forbidden or nearly so: its Kane energy 2|p|²/m is under 0.01 eV. The first transition at that point whose mean Kane energy is 1 eV or more lies 1.93 eV higher. But absorption is strong just above that gap, so the transition across the least direct gap doesn't describe the edge.", "Some polarisation reaches 1 per μm at 6.40 eV, and at 6.66 eV all of them do, a spread of 0.25 eV. The first polarisation lies at 43° from a and the last along b, 90° apart.", "Up to 13 eV, the mean ε₂, smoothed by 0.1 eV, has peaks of 1.8 at 6.7 eV, 3.8 at 8.6 eV, 2.3 at 11.8 eV and 2.1 at 12.5 eV.", "The remaining notes are on the crystal's structure and ground state.", "The crystal's relaxation moved far from the starting structure."]}, "run_times": {"this_property": ["HSE06 single point with band energies (26 atoms, 16 k-points, bands at 5 k-points): 17 s on 16 vCPUs (AMD EPYC).", "r²SCAN+rVV10 single point with independent-particle optics (26 atoms, 60 k-points, 181 bands, k·p interpolation between the k-points): 26 s on 16 vCPUs (AMD EPYC).", "r²SCAN+rVV10 single point with independent-particle optics (26 atoms, 60 k-points, 1 k-point for the optics, 60 empty bands): 21 s on 16 vCPUs (AMD EPYC).", "Together these used 17 vCPU-minutes."]}}